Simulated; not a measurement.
{"formula": "LaCoGa4", "space_group": "Pmma", "property": "orbital make-up of the electronic states", "method": {"name": "r²SCAN, with Löwdin's projections of the states", "program": "our DFT code", "known_error": "In our tests on 61 crystals, our DFT code and VASP agreed within 0.05 eV on a centre and 1 point on a share nine times in ten, but another choice of orbitals often changes a share by 10 to 60% of itself, and typically moves a centre by 0.1 eV, or by 0.3 for an early metal's d and 0.7 for a metal's p."}, "notes": ["Our DFT code projects the states on free atoms' orbitals, made orthogonal by Löwdin's method, and our own script averages over energy, so counts and shares are approximate.", "A shell's centre is the mean energy of the middle 80% of its filled states, over all its element's atoms, and its marks are the means around their 10% and 90% points. Its count includes its share of the bonds, so a formally empty shell has one too.", "Energies are from the Fermi level, and states are counted down to −12 eV, or −17 for La 5d, Ga 4s and Ga 4p. A shell may have gaps between its marks, so its centre is a mean and needn't be a level. Weight in a distant band can pull a mark far out, and the centre too.", "Densities of states are of both spins, and are converged to about 5%, except beside narrow peaks and in dips. Those at the Fermi level are averaged over about 0.1 eV, so beside a steep edge they take in its tail.", "The rest of the states lies in shells that aren't named, such as most elements' outer s, or in no orbital, as between the atoms. Most metals' empty p shells aren't projected on, so their neighbours' counts and shares take in part of that weight.", "The d shell of La is wide enough to take in part of the neighbours' states, so its weight in the filled states and at the Fermi level can be too high.", "The f shell of La is empty in the free atom, so its count is mixed in from other states, and its weight in the filled states and at the Fermi level depends much on the projection.", "The remaining notes are on the crystal's structure and ground state.", "r²SCAN puts the magnetic metals Cr, Fe and Co too low in energy beside many of their compounds, so one that has been made can seem unstable, most of all where that element is among its competing phases."], "structure": {"cell": {"a": 7.562, "b": 4.046, "c": 7.009}, "sites": [["La", "2e", 0.25, 0, 0.3846], ["Co", "2e", 0.25, 0, 0.8177], ["Ga", "2a", 0, 0, 0], ["Ga", "2f", 0.25, 0.5, 0.0483], ["Ga", "4j", 0.0711, 0.5, 0.7061]], "relaxed_in": "r²SCAN", "starting_structure": "a calculated one from the Alexandria database"}, "values": {"filled_shells": {"La 5d": {"electrons_per_atom": 2.2, "centre_eV": -2.92, "lower_mark_eV": -7.0, "upper_mark_eV": -0.8}, "La 4f": {"electrons_per_atom": 0.2, "centre_eV": -1.72, "lower_mark_eV": -4.6, "upper_mark_eV": -0.4}, "Co 3d": {"electrons_per_atom": 8.0, "centre_eV": -2.06, "lower_mark_eV": -3.5, "upper_mark_eV": -1.1}, "Ga 4s": {"electrons_per_atom": 1.1, "centre_eV": -6.67, "lower_mark_eV": -10.3, "upper_mark_eV": -3.0}, "Ga 4p": {"electrons_per_atom": 2.0, "centre_eV": -3.75, "lower_mark_eV": -8.7, "upper_mark_eV": -1.1}}, "states_at_the_fermi_level_per_eV_per_atom": 0.24, "mean_states_per_eV_per_atom_in_ranges_from_the_fermi_level": {"−1.5 to 0 eV": 0.47, "−0.3 to 0 eV": 0.15, "0 to 0.3 eV": 0.41, "0 to 1.5 eV": 0.58}, "shares_at_the_fermi_level_percent": {"Co 3d": 31, "Ga 4p": 25, "La 5d": 21, "Ga 4s": 15, "La 4f": 5, "the rest": 2}, "states_at_the_fermi_level_per_eV_per_atom_of_its_element": {"La 5d": 0.3, "La 4f": 0.065, "Co 3d": 0.45, "Ga 4s": 0.055, "Ga 4p": 0.09}}, "ground_state": {"method": "r²SCAN", "program": "our DFT code", "energy_above_hull_meV_per_atom": 42, "magnetic_order": "none"}, "notes_on_the_results": {"notes": ["Within 1.5 eV of the Fermi level the density of states, per eV and atom and averaged over about 0.1 eV, is highest (0.91) at the lower end of that range. Within 1.5 eV of the Fermi level it is lowest (0.13) at −0.25 eV."]}, "run_times": {"this_property": ["Our DFT code, r²SCAN single point with density of states (12 atoms, 225 k-points, 1,440-point k-mesh for the density of states): 72 s on 16 vCPUs (Intel Xeon)."]}}